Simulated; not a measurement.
{"material": "AlN with Mg on 25% of the cation sites and Hf on 25% of the cation sites, with the dopants in quasi-random arrangement 4, stress-free", "wanted": "its permittivity, stiffness and piezoelectric constants", "series": ["AlN with 12 Mg on cation sites and 12 Hf on cation sites, in a cell of 48 formula units, stress-free: the dopants' arrangement changes", "AlN with n Mg on cation sites and n Hf on cation sites, in a cell of 48 formula units, with the dopants in quasi-random arrangement 4, stress-free: the number n changes"], "method": "Plane-wave PAW DFT in our DFT code, at 0 K, in a neutral periodic cell of 48 formula units, Al24Mg12Hf12N48, with a smooth cutoff centred at 570 eV (510 in HSE06). Structures were searched with the learned potential PET-MAD, and relaxed on the forces of r²SCAN+rVV10. The cations are in one fixed quasi-random arrangement. The cell's a and c are relaxed, and it keeps its hexagonal shape. Values in r²SCAN, PBEsol, LDA and HSE06 are each relaxed again in that functional, on its own lattice. Gaps are between the last filled and the first empty level on four k-points that include Γ, after a search for lower electronic states. Optical permittivities and Born charges are by perturbation theory, on k-points that our DFT code refines. The ions' harmonic response, the stiffness and the Berry phases are by finite differences on the k-point (¼, ¼, ¼), and in HSE06 on those four points.", "definitions": "Permittivities are relative and at fixed strain, stiffnesses are at fixed field, and piezoelectric constants are the proper ones. All are those of one domain, with no part from moving walls, hopping defects or a change of phase. Axis 3 is c, from a cation to the anion that it bonds along c, and the tensors are averaged about it. d33f = e33/C33 and e31f = e31 − e33·C13/C33 are a clamped film's, kt² = e33²/(e33² + ε₀·ε33·C33), and the sound speed is the longitudinal one at open circuit. The effective polar frequency is that at which one vibration with all the Born charges' strength would give the ions' part of the permittivity. The shifts are means along axis 3, for a field or a strain along it, and linearity is tested only there. Coordinations are Hoppe's effective ones.", "known_errors": ["Mean errors of r²SCAN+rVV10 against measurements at room temperature, with marks that were set beforehand: undoped wurtzites' stiffness, 5% on 15 values (mark 10%); undoped wurtzites' piezoelectric constants, 17% on 6 values (mark 20%); undoped wurtzites' static permittivity, 8% on 5 values (mark 15%); AlScN's stiffness, 5% on 14 values (mark 10%) and 8% on 6 changes with doping (mark 50%); AlScN's piezoelectric constants e, 10% on 11 values (mark 20%) and 22% on 2 changes with doping (mark 50%); AlScN's piezoelectric constants d, 13% on 7 values (mark 30%); d33 in wurtzite alloys other than AlScN, 57% on 4 values (mark 30%), which misses; their gain in d33, 37% on 6 changes with doping (mark 50%); AlN alloys' coupling, 36% on 7 values (mark 30%) and 65% on 2 changes with doping (mark 50%), which misses; AlN alloys' sound speed, 6% on 5 values (mark 7%) and 20% on 3 changes with doping (mark 50%); AlN alloys' static permittivity, 19% on 8 values (mark 20%); wurtzites' optical permittivity, 12% on 11 values (mark 10%) and 37% on 5 changes with doping (mark 50%), which misses.", "For AlN and its alloys alone, the sizes were off by these amounts: static permittivity −35 to +15% (9 values); constants e −13 to +24% (14 values); constants d −22 to +28% (9 values); coupling −4 to +94% (7 values); stiffness −16 to +14% (19 values); optical permittivity −6 to −3% (3 values).", "Most alloys' measured values are films' or resonators', and laboratories differ by up to about half, so that error may not all be the method's. Strained films, GaN's piezoelectric constants and hosts other than AlN, GaN and ZnO weren't checked against measurements.", "Against denser k-meshes, in three alloys, the semilocal permittivities, stiffnesses and e33 moved by 0.2% at most, and the shears' e by under 2%.", "In 8 polar cells VASP, along our DFT code's patterns of shifts, differed on average by 12.6% in the ions' part of ε33, 1.2% in e33 and 0.3% in C33.", "In 12 nitride alloys, the standard deviation between two or three quasi-random arrangements was 0 to 8% in e33, 1 to 12% in d33f and 0 to 5% in ε33."], "phases": {"wurtzite": {"static_permittivity_33": {"r²SCAN+rVV10": 13.09, "r²SCAN": 12.99, "PBEsol": 14.19, "LDA": 14.03, "HSE06": 13.1}, "static_permittivity_11": {"r²SCAN+rVV10": 9.22, "r²SCAN": 9.25, "PBEsol": 9.83, "LDA": 9.63, "HSE06": 9.15}, "optical_permittivity_33": {"r²SCAN+rVV10": 5.26, "r²SCAN": 5.22, "PBEsol": 5.8, "LDA": 5.74, "HSE06": 5.03}, "optical_permittivity_11": {"r²SCAN+rVV10": 4.97, "r²SCAN": 4.94, "PBEsol": 5.44, "LDA": 5.39, "HSE06": 4.77}, "e33_C_per_m2": {"r²SCAN+rVV10": 2.78, "r²SCAN": 2.67, "PBEsol": 2.93, "LDA": 3.07, "HSE06": 2.79}, "e31_C_per_m2": {"r²SCAN+rVV10": -0.69, "r²SCAN": -0.65, "PBEsol": -0.71, "LDA": -0.76, "HSE06": -0.66}, "e15_C_per_m2": {"r²SCAN+rVV10": -0.26, "r²SCAN": -0.25, "PBEsol": -0.27, "LDA": -0.27, "HSE06": -0.25}, "d33_pm_per_V": {"r²SCAN+rVV10": 32.6, "r²SCAN": 28.9, "PBEsol": 44.2, "LDA": 48.9, "HSE06": 32.8}, "d31_pm_per_V": {"r²SCAN+rVV10": -11.5, "r²SCAN": -10.2, "PBEsol": -15.6, "LDA": -17.2, "HSE06": -11.5}, "d15_pm_per_V": {"r²SCAN+rVV10": -2.7, "r²SCAN": -2.6, "PBEsol": -3.0, "LDA": -2.9, "HSE06": -2.6}, "d33f_pm_per_V": {"r²SCAN+rVV10": 15.86, "r²SCAN": 14.87, "PBEsol": 19.03, "LDA": 19.62, "HSE06": 16.15}, "e31f_C_per_m2": {"r²SCAN+rVV10": -2.7, "r²SCAN": -2.48, "PBEsol": -3.07, "LDA": -3.37, "HSE06": -2.69}, "thickness_coupling_kt2_percent": {"r²SCAN+rVV10": 27.6, "r²SCAN": 25.6, "PBEsol": 30.7, "LDA": 32.7, "HSE06": 28.0}, "C33_GPa": {"r²SCAN+rVV10": 176, "r²SCAN": 179, "PBEsol": 154, "LDA": 157, "HSE06": 173}, "C11_GPa": {"r²SCAN+rVV10": 279, "r²SCAN": 278, "PBEsol": 262, "LDA": 276, "HSE06": 278}, "C12_GPa": {"r²SCAN+rVV10": 139, "r²SCAN": 134, "PBEsol": 136, "LDA": 145, "HSE06": 137}, "C13_GPa": {"r²SCAN+rVV10": 127, "r²SCAN": 123, "PBEsol": 124, "LDA": 133, "HSE06": 125}, "C44_GPa": {"r²SCAN+rVV10": 95, "r²SCAN": 94, "PBEsol": 89, "LDA": 93, "HSE06": 96}, "sound_speed_along_c_km_per_s": {"r²SCAN+rVV10": 6.67, "r²SCAN": 6.67, "PBEsol": 6.4, "LDA": 6.46, "HSE06": 6.66}, "gap_eV": {"r²SCAN+rVV10": 2.17, "r²SCAN": 2.22, "PBEsol": 1.76, "LDA": 1.68, "HSE06": 3.0}, "lattice_constants_A": {"r²SCAN+rVV10": [3.309, 5.03], "r²SCAN": [3.311, 5.053], "PBEsol": [3.319, 5.015], "LDA": [3.295, 4.956], "HSE06": [3.315, 5.031]}, "what_explains_them_in_r²SCAN+rVV10": {"c_over_a": 1.52, "mean_u": 0.3964, "least_and_most_buckling_of_a_column_A": [0.39, 0.66], "volume_per_cation_site_A3": 23.85, "density_g_per_cm3": 5.445, "by_element": {"Al": {"coordination": 3.9, "bond_A": 1.906, "bader_charge_e": 2.49, "born_charge_11_33_e": [2.63, 2.77], "shift_against_N_pm_per_MV_per_cm": 0.26, "shift_against_N_pm_per_percent_of_strain": 1.05}, "Hf": {"coordination": 4.0, "bond_A": 2.047, "bader_charge_e": 2.32, "born_charge_11_33_e": [3.5, 4.02], "shift_against_N_pm_per_MV_per_cm": 0.45, "shift_against_N_pm_per_percent_of_strain": 2.38}, "Mg": {"coordination": 3.9, "bond_A": 2.075, "bader_charge_e": 1.7, "born_charge_11_33_e": [1.9, 2.04], "shift_against_N_pm_per_MV_per_cm": 0.38, "shift_against_N_pm_per_percent_of_strain": 1.78}, "N": {"coordination": 3.8, "bond_A": 1.97, "bader_charge_e": -2.25, "born_charge_11_33_e": [-2.66, -2.9]}}, "largest_shear_stress_that_the_held_shape_leaves_GPa": 0.5, "effective_polar_frequency_11_33_per_cm": [589, 468], "ions'_part_of_the_permittivity_33": {"linear": 7.83, "between fields of ±1 MV/cm": 7.83}, "with_the_ions_clamped": {"e33_C_per_m2": -0.44, "C33_GPa": 363}, "ions'_part_of_e33_C_per_m2": {"linear": 3.22, "between strains of ±0.5%": 3.22}}}}, "changes": {"from": "AlN with Mg on 25% of the cation sites and Hf on 25% of the cation sites, stress-free", "the wurtzite phase's static permittivity along c": {"r²SCAN+rVV10": -1.47, "r²SCAN": -1.29, "PBEsol": -1.87, "LDA": -2.23, "HSE06": -1.67, "methods_agree_on_the_sign": "yes"}, "the wurtzite phase's e33, in C/m²": {"r²SCAN+rVV10": -0.49, "r²SCAN": -0.45, "PBEsol": -0.58, "LDA": -0.66, "HSE06": -0.52, "methods_agree_on_the_sign": "yes"}, "the wurtzite phase's d33 with its plane clamped, in pm/V": {"r²SCAN+rVV10": -5.06, "r²SCAN": -4.6, "PBEsol": -7.16, "LDA": -7.28, "HSE06": -5.41, "methods_agree_on_the_sign": "yes"}, "the wurtzite phase's thickness coupling kt², in %": {"r²SCAN+rVV10": -7.1, "r²SCAN": -6.9, "PBEsol": -8.6, "LDA": -8.3, "HSE06": -7.3, "methods_agree_on_the_sign": "yes"}, "the wurtzite phase's C33, in GPa": {"r²SCAN+rVV10": 19, "r²SCAN": 19, "PBEsol": 20, "LDA": 19, "HSE06": 20, "methods_agree_on_the_sign": "yes"}}, "r²SCAN+rVV10_structure_of_the_wurtzite_phase": {"cell_A": [[9.927, 0.0, 0.0], [0.0, 11.462, 0.0], [0.0, 0.0, 10.06]], "fractional_positions": {"Al": "0.0001 0.9947 0.9991; 0.0050 0.1623 0.2598; 0.1669 0.4266 0.2717; 0.9979 0.9982 0.5042; 0.0046 0.1574 0.7457; 0.1601 0.7523 0.0047; 0.0043 0.6698 0.2545; 0.1659 0.9143 0.2498; 0.0000 0.6784 0.7528; 0.1535 0.9094 0.7536; 0.4887 0.2531 0.5049; 0.3262 0.1603 0.7522; 0.5046 0.7465 0.0041; 0.3340 0.6692 0.2540; 0.3361 0.5071 0.4986; 0.5046 0.7392 0.5045; 0.5031 0.9020 0.7581; 0.6682 0.9902 0.0009; 0.8427 0.2502 0.5106; 0.8369 0.4323 0.7575; 0.8357 0.7479 0.9952; 0.8353 0.7436 0.5062; 0.6724 0.6764 0.7517; 0.8405 0.9088 0.7599", "Hf": "0.1641 0.2540 0.0008; 0.1602 0.4186 0.7197; 0.3316 0.9920 0.9947; 0.3269 0.9937 0.5052; 0.5049 0.4256 0.7291; 0.3328 0.5124 0.9986; 0.8333 0.2444 0.9849; 0.6657 0.1670 0.2605; 0.8430 0.4167 0.2471; 0.6659 0.9818 0.4996; 0.6649 0.1606 0.7373; 0.8444 0.9097 0.2395", "Mg": "0.1642 0.2462 0.4907; 0.0013 0.5146 0.9974; 0.9937 0.5097 0.4942; 0.1604 0.7466 0.4946; 0.4997 0.2558 0.0021; 0.3311 0.1664 0.2538; 0.4984 0.4217 0.2650; 0.4903 0.9015 0.2428; 0.3273 0.6848 0.7439; 0.6686 0.5108 0.0004; 0.6657 0.6678 0.2514; 0.6745 0.5075 0.4920", "N": "0.0130 0.0066 0.1870; 0.1512 0.2611 0.2071; 0.9825 0.1548 0.4460; 0.1762 0.4238 0.4641; 0.9938 0.9983 0.6959; 0.1639 0.2345 0.7061; 0.0035 0.1515 0.9361; 0.1682 0.4193 0.9310; 0.0154 0.5100 0.2074; 0.1651 0.7541 0.1983; 0.9843 0.6757 0.4359; 0.1520 0.9275 0.4365; 0.9898 0.5144 0.7059; 0.1503 0.7609 0.6960; 0.0005 0.6841 0.9404; 0.1518 0.9134 0.9425; 0.3199 0.9939 0.1926; 0.5056 0.2481 0.2045; 0.3441 0.1615 0.4582; 0.4926 0.4125 0.4816; 0.3323 0.9925 0.7171; 0.4862 0.2402 0.6989; 0.3302 0.1647 0.9422; 0.4969 0.4237 0.9346; 0.3194 0.5046 0.2024; 0.4886 0.7369 0.1850; 0.3467 0.6633 0.4434; 0.4939 0.9035 0.4493; 0.3308 0.5116 0.6936; 0.5122 0.7537 0.6929; 0.3292 0.6862 0.9509; 0.5131 0.9105 0.9458; 0.6668 0.9965 0.1946; 0.8451 0.2362 0.1883; 0.6646 0.1657 0.4762; 0.8360 0.3976 0.4466; 0.6695 0.9832 0.7029; 0.8446 0.2537 0.7064; 0.6634 0.1488 0.9401; 0.8383 0.4127 0.9445; 0.6742 0.4956 0.2060; 0.8489 0.7457 0.1810; 0.6712 0.6850 0.4551; 0.8447 0.9111 0.4449; 0.6821 0.5125 0.7069; 0.8361 0.7558 0.6981; 0.6701 0.6844 0.9401; 0.8352 0.9193 0.9526"}}, "run_times": ["one phase's search with PET-MAD, and its r²SCAN+rVV10 relaxations in our DFT code, 2 runs (96 atoms): 156 to 229 s each on 8 vCPUs (AMD EPYC, Intel Xeon).", "r²SCAN+rVV10 relaxations and responses to fields and strains, for 1 phase, in our DFT code (96 atoms): 884 s on 16 vCPUs (AMD EPYC).", "the phases relaxed again in r²SCAN, in our DFT code, with steps from PET-MAD (96 atoms): 52 s on 8 vCPUs (Intel Xeon).", "r²SCAN relaxations and responses to fields and strains, for 1 phase, in our DFT code (96 atoms): 1,125 s on 16 vCPUs (AMD EPYC 9755).", "the phases relaxed again in PBEsol, in our DFT code, with steps from PET-MAD (96 atoms): 54 s on 8 vCPUs (AMD EPYC).", "PBEsol relaxations and responses to fields and strains, for 1 phase, in our DFT code (96 atoms): 355 s on 16 vCPUs (AMD EPYC).", "the phases relaxed again in LDA, in our DFT code, with steps from PET-MAD (96 atoms): 111 s on 8 vCPUs (Intel Xeon).", "LDA relaxations and responses to fields and strains, for 1 phase, in our DFT code (96 atoms): 748 s on 16 vCPUs (Intel Xeon).", "HSE06 relaxations and responses to fields and strains, for 1 phase, in our DFT code (96 atoms): 6,287 s on 16 vCPUs (Intel Xeon)."]}